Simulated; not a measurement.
{"formula": "Rb2CdZn2S4", "space_group": "C2/m", "property": "orbital make-up of the electronic states", "method": {"name": "r²SCAN+rVV10, with Löwdin's projections of the states", "program": "our DFT code", "known_error": "In our tests on 61 crystals, our DFT code and VASP agreed within 0.05 eV on a centre and 1 point on a share nine times in ten, but another choice of orbitals often changes a share by 10 to 60% of itself, and typically moves a centre by 0.1 eV, or by 0.3 for an early metal's d and 0.7 for a metal's p."}, "notes": ["Our DFT code projects the states on free atoms' orbitals, made orthogonal by Löwdin's method, and our own script averages over energy, so counts and shares are approximate.", "A shell's centre is the mean energy of the middle 80% of its filled states, over all its element's atoms, and its marks are the means around their 10% and 90% points. Its count includes its share of the bonds, so a formally empty shell has one too.", "In our tests against measurement (in arXiv:1505.05245 and arXiv:2007.11150), r²SCAN put the d states of Zn and Cd 1.6 to 3.2 eV too high.", "Energies are from the valence-band top, and states are counted down to −17 eV. A shell may have gaps between its marks, so its centre is a mean and needn't be a level. Weight in a distant band can pull a mark far out, and the centre too.", "The shares of the highest filled and the lowest empty state are means over any states that are degenerate with them. Those within 0.3 eV can differ, since a flatter band nearby can outweigh that state.", "These states are calculated without spin–orbit coupling, which would split Rb 4p.", "The remaining notes are on the crystal's structure and ground state.", "The gap in r²SCAN+rVV10 is typically 20 to 30% too narrow, by our tests."], "caution": "Some of these results are doubtful; see the notes after them.", "structure": {"cell": {"a": 15.517, "b": 3.875, "c": 7.532, "beta": 108.5}, "sites": [["Rb", "4i", 0.1251, 0, 0.5331], ["Cd", "2a", 0, 0, 0], ["Zn", "4i", 0.3276, 0, 0.0156], ["S", "4i", 0.2119, 0, 0.1743], ["S", "4i", 0.4734, 0, 0.2176]], "relaxed_in": "r²SCAN+rVV10", "starting_structure": "a calculated one from the Alexandria database"}, "values": {"filled_shells": {"Rb 4p": {"electrons_per_atom": 6.0, "centre_eV": -10.74, "lower_mark_eV": -11.1, "upper_mark_eV": -10.6}, "Cd 4d": {"electrons_per_atom": 10.0, "centre_eV": -7.85, "lower_mark_eV": -8.0, "upper_mark_eV": -7.6}, "Zn 3d": {"electrons_per_atom": 10.0, "centre_eV": -6.38, "lower_mark_eV": -6.6, "upper_mark_eV": -5.7}, "S 3p": {"electrons_per_atom": 5.3, "centre_eV": -2.19, "lower_mark_eV": -4.9, "upper_mark_eV": -0.7}}, "shares_within_0.3_eV_of_the_valence_band_top_percent": {"S 3p": 92, "Cd 4d": 4, "Zn 3d": 1, "the rest": 2}, "shares_within_0.3_eV_of_the_conduction_band_bottom_percent": {"S 3p": 11, "the rest": 89}, "shares_of_the_highest_filled_state_percent": {"S 3p": 93, "Cd 4d": 4, "Zn 3d": 1, "the rest": 1}, "shares_of_the_lowest_empty_state_percent": {"S 3p": 6, "the rest": 94}}, "ground_state": {"method": "r²SCAN+rVV10", "program": "our DFT code", "energy_above_hull_meV_per_atom": 15, "magnetic_order": "none"}, "notes_on_the_results": {"notes": ["The highest energy at which Rb 4p holds most of the states is −10.48 eV, and the next band begins 2.40 eV above that.", "The rest of the states lies in shells that aren't named, such as most elements' outer s, or in no orbital, as between the atoms. At the conduction-band bottom it is so large that the named shells are a poor description. Most metals' empty p shells aren't projected on, so their neighbours' counts and shares take in part of that weight."]}, "run_times": {"this_property": ["Our DFT code, r²SCAN+rVV10 single point with density of states (9 atoms, 196 k-points, 1,800-point k-mesh for the density of states): 47 s on 16 vCPUs (Intel Xeon)."]}}